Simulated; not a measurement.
{"formula": "Y6C3S2", "space_group": "C2/m", "property": "surface energy and work function", "of": {"face": "(1 3 1)", "termination": "3 Y, with C3S2 at 0.15 Å beneath it as cut"}, "method": {"name": "r²SCAN on a slab", "program": "dft", "known_error": "In our r²SCAN tests on four faces of Fe and Ni, work functions were 0.25 to 1.0 eV too low, and Fe's mean surface energy matched measurement; other magnets' are untested."}, "notes": ["The slab was started in the crystal's magnetic order, and no other was tried at the face.", "The surface stress is rough: in our test on one face of a metal, it went from 0.8 to 1.9 N/m with the mesh and the thickness.", "The slab is bare and stoichiometric. A learned potential (PET-OMat) chose its cut and starting positions, from which r²SCAN relaxed it. A reconstruction may have been missed, and no other thickness was tried."], "caution": "The crystal's structure or ground state is in some doubt; see the notes after the results.", "values": {"surface_energy_J_per_m2": 0.92, "work_function_eV": 2.62, "tensile_surface_stress_averaged_over_directions_N_per_m": 1.5, "outer_atoms_move_out_from_slab_middle_A": {"Y": {"least": -0.24, "greatest": -0.09}}}, "structure": {"cell": {"a": 6.389, "b": 11.059, "c": 6.7, "beta": 108.68}, "sites": [["Y", "4i", 0.2584, 0, 0.7946], ["Y", "8j", 0.2338, 0.1697, 0.2103], ["C", "2a", 0, 0, 0], ["C", "4g", 0, 0.3317, 0], ["S", "4h", 0, 0.1659, 0.5]], "relaxed_in": "r²SCAN", "starting_structure": "a calculated one from the Alexandria database", "slab": {"atoms": 44, "thickness_A": 10.6, "surface_cell": {"a": 8.48, "b": 10.64, "gamma": 69.7}}}, "ground_state": {"method": "r²SCAN", "program": "dft", "energy_above_hull_meV_per_atom": 0, "magnetic_order": "ferromagnetic", "kind_of_order_is_decided_in_this_method": false}, "notes_on_the_results": {"notes": ["The cut breaks 16.5 Y–Y (3.39 to 3.66 Å), 7.1 Y–C (2.47 to 2.53 Å) and 4.7 Y–S (2.80 to 2.81 Å) bonds per nm², for the two new faces together.", "The remaining notes are on the crystal's structure and ground state.", "The magnetic order is undecided, since no order with opposed spins was tried. DFT often gives a metal weak moments that the real one lacks, so this one's may not be real."]}, "run_times": {"this_property": ["The learned potential PET-OMat, first guess at the structure, which DFT may not use (11 atoms): 9 s on 4 vCPUs (AMD EPYC).", "The learned potential PET-OMat, screening and relaxations of candidate slabs, 3 runs (at most 96 atoms): from 31 s (1 face) to 4.5 min (17 faces) on 16 vCPUs (AMD EPYC), summing to 6.3 min.", "r²SCAN relaxation in a fixed cell, 4 runs (spin-polarised, cell with vacuum): from 45 s (22 atoms, 36 k-points, 4 steps) to 2.5 min (44 atoms, 20 k-points, 5 steps) on 16 vCPUs (AMD EPYC), summing to 5.9 min.", "r²SCAN single point, 8 runs: from 16 s (11 atoms, 891 k-points) to 3.2 min (44 atoms, 42 k-points, spin-polarised, cell with vacuum) on 16 vCPUs (AMD EPYC), summing to 9.6 min.", "Together these used 5.8 vCPU-hours.", "These runs were for 4 cuts of its faces together."]}}